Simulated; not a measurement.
{"material": "amorphous Zr₇₉La₂₁ oxynitride with 11% N", "nominal_atomic_percent": {"La": 7.51, "N": 7.07, "O": 57.17, "Zr": 28.25}, "how_its_cells_were_made": "The learned potential PET-MAD-S 1.6 cooled 6 melts of about 99 atoms (starting temperature 3500 to 4200 K) at 77 to 280 K/ps, with its pressure corrected to DFT's, to 45% of their starting temperature, and then to 300 K in a few ps. VASP, in r²SCAN+rVV10 without spin, then relaxed each glass's atoms and volume at 0 K. Springs kept the hot anions from pairing. So fast a quench leaves more disorder than a real glass has, and the composition may really crystallise or unmix.", "cell": "Number 5 of 6. One cell's values scatter about the glass's.", "atoms_in_the_cell": {"La": 7, "N": 7, "O": 56, "Zr": 28}, "structure": {"method": "A learned potential's quench, last relaxed in r²SCAN+rVV10 by our DFT code.", "cubic_cell_side_angstrom": 11.056, "positions_angstrom": {"La": [[6.45, 2.15, 2.73], [3.23, 4.72, 1.05], [8.44, 8.29, 5.29], [4.97, 7.88, 10.27], [4.71, 1.75, 9.52], [2.84, 5.11, 8.47], [10.45, 10.73, 7.5]], "N": [[7.21, 6.44, 1.27], [6.79, 1.11, 8.3], [8.71, 6.28, 6.58], [0.88, 7.97, 1.2], [5.97, 8.55, 4.74], [0.66, 6.38, 5.19], [8.48, 3.91, 0.84]], "O": [[0.16, 0.84, 0.76], [10.17, 2.3, 3.06], [0.62, 3.57, 1.03], [8.21, 0.83, 1.91], [9.92, 6.68, 10.41], [3.0, 6.57, 6.54], [0.44, 7.18, 7.9], [3.52, 8.96, 6.01], [10.72, 0.73, 5.26], [2.88, 3.38, 10.02], [4.34, 2.08, 7.05], [1.58, 9.86, 7.51], [10.53, 3.91, 5.18], [2.75, 7.83, 9.29], [2.97, 1.74, 1.01], [2.36, 3.55, 3.69], [10.54, 9.59, 3.03], [3.37, 9.53, 0.35], [0.52, 4.53, 8.31], [8.51, 1.07, 10.44], [4.6, 0.81, 3.45], [7.36, 3.6, 6.59], [2.55, 3.95, 6.2], [7.57, 1.36, 4.85], [9.2, 7.35, 3.25], [6.65, 3.61, 9.38], [5.61, 0.6, 0.67], [1.81, 8.52, 4.06], [4.63, 5.56, 10.31], [5.74, 10.85, 6.21], [8.4, 9.72, 7.22], [7.14, 9.27, 9.93], [2.55, 0.46, 5.03], [7.18, 6.47, 9.68], [9.08, 4.44, 8.73], [5.41, 3.81, 1.33], [7.04, 6.29, 3.93], [2.28, 0.87, 9.37], [9.22, 9.43, 0.47], [6.73, 8.98, 1.44], [1.42, 5.66, 10.48], [0.66, 9.61, 10.06], [5.21, 3.09, 4.75], [9.4, 1.83, 7.25], [4.31, 7.04, 1.55], [4.56, 5.98, 4.45], [1.88, 10.45, 2.35], [2.09, 6.15, 2.84], [5.74, 8.14, 7.82], [10.48, 2.6, 10.02], [10.91, 9.18, 5.68], [4.62, 10.36, 9.04], [7.81, 3.87, 3.83], [10.52, 5.4, 2.56], [5.7, 5.59, 6.85], [4.35, 9.32, 2.86]], "Zr": [[3.8, 0.07, 1.66], [9.54, 2.13, 0.98], [10.59, 5.44, 6.7], [0.4, 3.77, 3.12], [0.04, 9.9, 1.1], [7.47, 5.44, 7.93], [0.85, 10.46, 4.24], [2.63, 9.97, 9.2], [7.44, 10.68, 0.48], [9.36, 2.22, 5.16], [4.53, 10.17, 4.77], [8.21, 7.7, 11.01], [6.56, 10.06, 8.03], [4.9, 7.45, 6.15], [6.59, 4.78, 0.02], [1.53, 8.11, 6.39], [0.78, 7.55, 10.07], [5.91, 7.66, 2.75], [2.58, 5.47, 4.79], [6.3, 1.78, 6.43], [8.45, 5.43, 2.61], [10.64, 4.65, 10.13], [2.72, 8.23, 2.12], [6.33, 4.76, 5.05], [3.32, 2.33, 5.28], [8.38, 2.42, 8.91], [1.46, 2.04, 10.75], [0.13, 7.29, 3.26]]}}, "density": {"method": "The volume that VASP's r²SCAN+rVV10 gave after the learned potential's quench.", "known_error": "It was 4% from the measured density (root mean square) in 45 oxide glasses and dense films.", "g_per_cm3": 5.55}, "thermal_conductivity": {"method": "Calculated by the harmonic theory of Allen and Feldman, in r²SCAN+rVV10 without spin, by our plane-wave PAW DFT code. That relaxed the cell's atoms again at its volume, to 0.003 eV/Å, and found its force constants by perturbation theory, at 500 eV and Γ. They were interpolated to 4×4×4 wavevectors, with the long-ranged forces of the Born charges. A mode's diffusivity sums its couplings to the others by the heat flux, and we gave that sum's delta function a Gaussian's standard deviation of 1.1 meV, which is four spacings of the lower half of the modes. The modes have Bose–Einstein statistics, and the structure is frozen at every temperature. Anharmonicity, the long free paths of sound waves, any electrons' heat and a film's interfaces are left out.", "known_error": "It usually reads low, and it failed its check on films. For about 55 bulk oxide glasses at room temperature, it gave a median 0.8 of the measured value, and 0.65 to 1.1 for eight in ten. About a quarter of those were measured as diffusivities, which we multiplied by our own heat capacities. For 19 oxide and nitride films the median was 0.8 too, but that range was 0.5 to 1.6, and it predicted the changes between one laboratory's films no better than assuming none. In–Zn and In–Ga–Zn oxides read 0.45 to 0.75, and no oxide of Hf or Zr could be checked. Other temperatures are nearly unchecked, and the cold values can be much lower still, as Si₃N₄'s was at 100 K.", "at_300_k_w_per_m_k": 0.891, "along_x_y_and_z_at_300_k_w_per_m_k": [0.907, 0.945, 0.822], "by_temperature_w_per_m_k": {"100 K": 0.439, "150 K": 0.617, "200 K": 0.744, "250 K": 0.831, "300 K": 0.891, "400 K": 0.965, "500 K": 1.0, "600 K": 1.03}}, "dielectric_response": {"method": "Perturbation theory in r²SCAN+rVV10 by our DFT code, on a shifted 2×2×2 mesh, with the ions' part from the harmonic modes at Γ. One soft mode can dominate that part in a cell.", "known_error": "These weren't themselves checked against measurements. In 356 oxide cells both constants were a median 2% above those of a method in VASP, whose static constant erred by about 25% against measured oxides. That one was 1.6 to 1.8 times too high for five of nine films with much La or Zr, and only 0.4 to 0.6 of the four highest measured constants, those of Nb₂O₅, SrTa₂O₆, LaLuO₃ and a bismuth borate.", "electronic_dielectric_constant": 4.85, "static_dielectric_constant": 28.4, "mean_born_charges_e": {"La": 4.29, "N": -3.26, "O": -2.66, "Zr": 5.07}}, "notes_on_the_results": {"remarks": ["1 of the 6 melts showed Bragg peaks at first, and ended amorphous only when cooled again, faster."]}, "run_times": ["r²SCAN+rVV10 relaxation, perturbation theory with a field and Allen–Feldman sums in our DFT code (98 atoms): 587 s on 16 vCPUs (AMD EPYC)."]}